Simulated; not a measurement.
{"formula": "In3GaAs4", "space_group": "P-43m", "property": "band gap", "method": {"name": "HSE06, without phonons or spin–orbit coupling, but for the values that name the coupling", "program": "dft"}, "notes": ["The change that spin–orbit coupling makes to the gap is from HSE06 made self-consistent with it.", "In our tests on 16 gaps under 4 eV, HSE06 with the coupling was 0.2 eV narrower than measured on average, and it can be 1 eV narrower in an ionic crystal."], "values": {"band_gap_eV": 0.58, "gap_type": "direct", "valence_top_at": "Γ", "conduction_bottom_at": "Γ", "least_direct_gap_eV": 0.58, "band_gap_with_spin_orbit_eV": 0.46, "least_direct_gap_with_spin_orbit_eV": 0.46}, "measured": ["Measured on In3GaAs4 (alloy, F-43m): band gap 0.57 eV (13 K, photoluminescence).", "Measured on In0.75Ga0.25As (alloy, F-43m): band gap 0.57 eV (12 K, band-to-band photoluminescence peak)."], "structure": {"cell": {"a": 5.973}, "sites": [["In", "3c", 0, 0.5, 0.5], ["Ga", "1a", 0, 0, 0], ["As", "4e", 0.2395, 0.2395, 0.2395]], "relaxed_in": "r²SCAN+rVV10", "starting_structure": "an ordered model of a disordered alloy, made by putting other elements into a structure from the Materials Project or the Crystallography Open Database and relaxing it with the learned potential PET-OMat"}, "ground_state": {"method": "r²SCAN+rVV10", "program": "dft", "energy_above_hull_meV_per_atom": 15, "band_gap_eV": 0.26, "magnetic_order": "none"}, "notes_on_the_results": {"on_the_method": {"known_error": "In our tests on 27 semiconductors to which it gave under 1 eV, HSE06 missed the measured gap by 0.2 eV on average."}}, "run_times": {"this_property": ["HSE06 single point with band energies, 2 runs (8 atoms, 5×5×5 k-mesh): 21 s (bands at 1 k-point) and 75 s (bands at 3 k-points) on 16 vCPUs.", "r²SCAN+SOC single point with band energies (8 atoms, 54 k-points, with a search for the band edges over many further k-points): 9 s on 16 vCPUs (AMD EPYC).", "HSE06+SOC single point (8 atoms, 5×5×5 k-mesh): 2.2 min on 16 vCPUs (AMD EPYC).", "HSE06+SOC single point with band energies (8 atoms, 5×5×5 k-mesh, bands at 3 k-points): 4.9 min on 32 vCPUs (AMD EPYC).", "r²SCAN single point, 2 runs (8 atoms): 9 s (54 k-points) and 15 s (256 k-points) on 4 vCPUs (Intel Xeon).", "r²SCAN single point with band energies, 3 runs (8 atoms, 108 k-points): from 10 s (bands at 3 k-points) to 16 s (bands at 51 k-points) on 4 vCPUs, summing to 38 s.", "Together these used 3.7 vCPU-hours."]}}